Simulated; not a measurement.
{"formula": "TaAgAu", "space_group": "P4/nmm", "property": "Mössbauer parameters", "of": {"nucleus": "197Au"}, "method": {"name": "r²SCAN", "program": "dft", "known_error": "Those of linear gold(I) were 11 to 38% too small, and those of square-planar gold(III) up to 1.9 mm/s off, most of all where the measured one is near zero."}, "notes": ["Spin–orbit coupling is left out, which can move the gradients at and beside Ta and Au. In our tests it moved some heavy elements' by next to nothing, and Bi's in Bi₂Se₃ by over half.", "The line was fitted to shifts from −1.47 to +2.45 mm/s, so one outside that range may be further off."], "structure": {"origin_choice": 2, "cell": {"a": 2.862, "c": 12.776}, "sites": [["Ta", "2c", 0.25, 0.25, 0.0869], ["Ag", "2c", 0.25, 0.25, 0.4179], ["Au", "2c", 0.25, 0.25, 0.7503]], "relaxed_in": "r²SCAN", "starting_structure": "a calculated one from the Alexandria database"}, "values": {"sites": {"Au": {"isomer_shift_mm_per_s": null, "quadrupole_splitting_mm_per_s": -0.92, "Vzz_1e21_V_per_m2": -8.72, "asymmetry": 0, "Vzz_axis": "along c"}}}, "ground_state": {"method": "r²SCAN", "program": "dft", "energy_above_hull_meV_per_atom": 26, "magnetic_order": "none"}, "notes_on_the_results": {"notes": ["The parameters are for atoms at rest. Velocities are for the γ ray of 77.3 keV. The splitting has the sign of eQVzz, for the ground level's tabulated quadrupole moment Q of +547 mb (Stone, IAEA, INDC(NDS)-0833, 2021).", "At Au the isomer shift comes out as +2.60 mm/s.", "By Löwdin's projections in the DFT code, Au's d orbitals hold 9.64 electrons, and dxy + dx²−y² − (dxz + dyz)/2 − dz² is +0.02, with z along the axis of Vzz. These counts move charge from anions to cations, so they compare only between sites with like neighbours, and to about 0.03 electron. A positive imbalance makes Vzz more positive, but uneven p orbitals, which aren't counted, often outweigh it.", "The isomer shift is against a source in Pt, from the density at the nucleus by a straight line that is fitted to the measured shifts of 12 sites. It misses those by nearly a fifth of their range, so the shift isn't given as a value."]}, "run_times": {"this_property": ["r²SCAN single point with electric field gradients (6 atoms, 3,920 k-points): 2.1 min on 4 vCPUs (Intel Xeon).", "r²SCAN single point with electric field gradients on a coarser k-mesh as a check (6 atoms, 1,936 k-points): 53 s on 4 vCPUs (Intel Xeon).", "r²SCAN single point (6 atoms, 864 k-points): 17 s on 4 vCPUs (AMD EPYC).", "Together these used 13 vCPU-minutes."]}}